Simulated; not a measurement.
{"formula": "Y2Pd3Cu2", "space_group": "C2/m", "property": "plasma frequency and Fermi velocity", "method": {"name": "r²SCAN", "program": "The DFT code and BoltzTraP2 26.3.1", "known_error": "In our tests on 28 metals, its plasma frequencies missed the measured ones by 13% in the median and were mostly too high, most of all in the magnets Fe and FeSn, at 1.7 and 2.6 times the measured."}, "notes": ["BoltzTraP2 interpolated the bands from 1171 irreducible k-points. The sums over the Fermi surface are at 300 K, without spin–orbit coupling. The plasma frequency is Drude's, unscreened. All electrons are taken to have one mean free path λ, which isn't calculated. Correlations that make electrons heavier are left out."], "structure": {"cell": {"a": 9.59, "b": 4.288, "c": 6.342, "beta": 106.13}, "sites": [["Y", "4i", 0.3639, 0, 0.2301], ["Pd", "2a", 0, 0, 0], ["Pd", "4i", 0.3382, 0, 0.7581], ["Cu", "4i", 0.1043, 0, 0.4273]], "relaxed_in": "r²SCAN", "starting_structure": "a calculated one from the Alexandria database"}, "values": {"plasma_frequency_eV": 3.85, "rms_fermi_velocity_1e5_m_per_s": 4.93, "resistivity_times_mean_free_path_1e-16_ohm_m2": 17.5, "lowest_plasma_frequency_eV": 3.24, "highest_plasma_frequency_eV": 4.36, "resistivity_times_mean_free_path_along_best_axis_1e-16_ohm_m2": 14.0, "resistivity_times_mean_free_path_along_worst_axis_1e-16_ohm_m2": 26.3}, "ground_state": {"method": "r²SCAN", "program": "dft", "energy_above_hull_meV_per_atom": 63, "magnetic_order": "none"}, "notes_on_the_results": {"notes": ["The plasma frequency is 4.36 eV at 20° from the normal to the ab plane, 3.87 along b and 3.24 at 20° from a, with a root mean square of 3.85. On their own k-mesh, these sums have 0.42 states per eV and atom at the Fermi level.", "The resistivity times λ is 14.0 × 10⁻¹⁶ Ω m² at 23° from the normal to the ab plane, 16.1 along b and 26.3 at 5° from [10−1], with a harmonic mean of 17.5."]}, "run_times": {"this_property": ["r²SCAN single point with band energies, 5 runs (7 atoms, 405 k-points): from 12 s (bands at 164 k-points) to 16 s (bands at 320 k-points) on 16 vCPUs (AMD EPYC), summing to 68 s.", "BoltzTraP2, band interpolation and Boltzmann transport, 3 runs (7 atoms, 4 bands): from 6 s (164 irreducible k-points) to 10 s (1,171 irreducible k-points) on 4 vCPUs (AMD EPYC), summing to 22 s.", "Together these used 20 vCPU-minutes."]}}